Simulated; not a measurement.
{"material": "Al0.83Sc0.17N with In on 4.17% of the cation sites, stress-free", "wanted": "its permittivity, stiffness and piezoelectric constants", "series": ["Wurtzites with 2 In on cation sites, in a cell of 48 formula units, stress-free: the host changes", "Al0.83Sc0.17N with 2 X on cation sites, in a cell of 48 formula units, stress-free: the element X changes", "Al0.83Sc0.17N with n In on cation sites, in a cell of 48 formula units, stress-free: the number n changes"], "method": "Plane-wave PAW DFT in our DFT code, at 0 K, in a neutral periodic cell of 48 formula units, Al38Sc8In2N48, with a smooth cutoff centred at 570 eV (510 in HSE06). Structures were searched with the learned potential PET-MAD, and relaxed on the forces of r²SCAN+rVV10. The cations are in one fixed quasi-random arrangement. The cell's a and c are relaxed, and it keeps its hexagonal shape. Values in r²SCAN, PBEsol, LDA and HSE06 are each relaxed again in that functional, on its own lattice. Gaps are between the last filled and the first empty level on four k-points that include Γ, after a search for lower electronic states. Optical permittivities and Born charges are by perturbation theory, on k-points that our DFT code refines. The ions' harmonic response, the stiffness and the Berry phases are by finite differences on the k-point (¼, ¼, ¼), and in HSE06 on those four points.", "definitions": "Permittivities are relative and at fixed strain, stiffnesses are at fixed field, and piezoelectric constants are the proper ones. All are those of one domain, with no part from moving walls, hopping defects or a change of phase. Axis 3 is c, from a cation to the anion that it bonds along c, and the tensors are averaged about it. d33f = e33/C33 and e31f = e31 − e33·C13/C33 are a clamped film's, kt² = e33²/(e33² + ε₀·ε33·C33), and the sound speed is the longitudinal one at open circuit. The effective polar frequency is that at which one vibration with all the Born charges' strength would give the ions' part of the permittivity. The shifts are means along axis 3, for a field or a strain along it, and linearity is tested only there. Coordinations are Hoppe's effective ones.", "known_errors": ["Mean errors of r²SCAN+rVV10 against measurements at room temperature, with marks that were set beforehand: undoped wurtzites' stiffness, 5% on 15 values (mark 10%); undoped wurtzites' piezoelectric constants, 17% on 6 values (mark 20%); undoped wurtzites' static permittivity, 8% on 5 values (mark 15%); AlScN's stiffness, 5% on 14 values (mark 10%) and 8% on 6 changes with doping (mark 50%); AlScN's piezoelectric constants e, 10% on 11 values (mark 20%) and 22% on 2 changes with doping (mark 50%); AlScN's piezoelectric constants d, 13% on 7 values (mark 30%); d33 in wurtzite alloys other than AlScN, 57% on 4 values (mark 30%), which misses; their gain in d33, 37% on 6 changes with doping (mark 50%); AlN alloys' coupling, 36% on 7 values (mark 30%) and 65% on 2 changes with doping (mark 50%), which misses; AlN alloys' sound speed, 6% on 5 values (mark 7%) and 20% on 3 changes with doping (mark 50%); AlN alloys' static permittivity, 19% on 8 values (mark 20%); wurtzites' optical permittivity, 12% on 11 values (mark 10%) and 37% on 5 changes with doping (mark 50%), which misses.", "For AlN and its alloys alone, the sizes were off by these amounts: static permittivity −35 to +15% (9 values); constants e −13 to +24% (14 values); constants d −22 to +28% (9 values); coupling −4 to +94% (7 values); stiffness −16 to +14% (19 values); optical permittivity −6 to −3% (3 values).", "Most alloys' measured values are films' or resonators', and laboratories differ by up to about half, so that error may not all be the method's. Strained films, GaN's piezoelectric constants and hosts other than AlN, GaN and ZnO weren't checked against measurements.", "Against denser k-meshes, in three alloys, the semilocal permittivities, stiffnesses and e33 moved by 0.2% at most, and the shears' e by under 2%.", "In 8 polar cells VASP, along our DFT code's patterns of shifts, differed on average by 12.6% in the ions' part of ε33, 1.2% in e33 and 0.3% in C33.", "In 12 nitride alloys, the standard deviation between two or three quasi-random arrangements was 0 to 8% in e33, 1 to 12% in d33f and 0 to 5% in ε33."], "phases": {"wurtzite": {"static_permittivity_33": {"r²SCAN+rVV10": 10.9, "r²SCAN": 10.93, "PBEsol": 11.62, "LDA": 11.35, "HSE06": 10.81}, "static_permittivity_11": {"r²SCAN+rVV10": 8.78, "r²SCAN": 8.82, "PBEsol": 9.33, "LDA": 9.12, "HSE06": 8.66}, "optical_permittivity_33": {"r²SCAN+rVV10": 4.9, "r²SCAN": 4.88, "PBEsol": 5.35, "LDA": 5.27, "HSE06": 4.72}, "optical_permittivity_11": {"r²SCAN+rVV10": 4.69, "r²SCAN": 4.68, "PBEsol": 5.1, "LDA": 5.02, "HSE06": 4.53}, "e33_C_per_m2": {"r²SCAN+rVV10": 1.85, "r²SCAN": 1.79, "PBEsol": 1.92, "LDA": 2.01, "HSE06": 1.87}, "e31_C_per_m2": {"r²SCAN+rVV10": -0.67, "r²SCAN": -0.65, "PBEsol": -0.69, "LDA": -0.73, "HSE06": -0.67}, "e15_C_per_m2": {"r²SCAN+rVV10": -0.31, "r²SCAN": -0.29, "PBEsol": -0.33, "LDA": -0.34, "HSE06": -0.31}, "d33_pm_per_V": {"r²SCAN+rVV10": 9.7, "r²SCAN": 9.2, "PBEsol": 11.3, "LDA": 11.6, "HSE06": 9.8}, "d31_pm_per_V": {"r²SCAN+rVV10": -3.8, "r²SCAN": -3.6, "PBEsol": -4.5, "LDA": -4.6, "HSE06": -3.9}, "d15_pm_per_V": {"r²SCAN+rVV10": -3.0, "r²SCAN": -2.8, "PBEsol": -3.4, "LDA": -3.4, "HSE06": -2.9}, "d33f_pm_per_V": {"r²SCAN+rVV10": 6.37, "r²SCAN": 6.15, "PBEsol": 7.21, "LDA": 7.29, "HSE06": 6.48}, "e31f_C_per_m2": {"r²SCAN+rVV10": -1.46, "r²SCAN": -1.39, "PBEsol": -1.57, "LDA": -1.67, "HSE06": -1.47}, "thickness_coupling_kt2_percent": {"r²SCAN+rVV10": 10.9, "r²SCAN": 10.2, "PBEsol": 11.9, "LDA": 12.7, "HSE06": 11.2}, "C33_GPa": {"r²SCAN+rVV10": 290, "r²SCAN": 291, "PBEsol": 266, "LDA": 276, "HSE06": 288}, "C11_GPa": {"r²SCAN+rVV10": 342, "r²SCAN": 341, "PBEsol": 320, "LDA": 335, "HSE06": 344}, "C12_GPa": {"r²SCAN+rVV10": 143, "r²SCAN": 140, "PBEsol": 139, "LDA": 148, "HSE06": 143}, "C13_GPa": {"r²SCAN+rVV10": 124, "r²SCAN": 121, "PBEsol": 122, "LDA": 129, "HSE06": 124}, "C44_GPa": {"r²SCAN+rVV10": 104, "r²SCAN": 105, "PBEsol": 96, "LDA": 100, "HSE06": 106}, "sound_speed_along_c_km_per_s": {"r²SCAN+rVV10": 9.57, "r²SCAN": 9.57, "PBEsol": 9.24, "LDA": 9.34, "HSE06": 9.55}, "gap_eV": {"r²SCAN+rVV10": 4.12, "r²SCAN": 4.13, "PBEsol": 3.52, "LDA": 3.69, "HSE06": 4.89}, "lattice_constants_A": {"r²SCAN+rVV10": [3.193, 5.044], "r²SCAN": [3.197, 5.054], "PBEsol": [3.2, 5.045], "LDA": [3.175, 5.002], "HSE06": [3.195, 5.04]}, "what_explains_them_in_r²SCAN+rVV10": {"c_over_a": 1.58, "mean_u": 0.3856, "least_and_most_buckling_of_a_column_A": [0.37, 0.65], "volume_per_cation_site_A3": 22.27, "density_g_per_cm3": 3.552, "by_element": {"Al": {"coordination": 4.0, "bond_A": 1.901, "bader_charge_e": 2.5, "born_charge_11_33_e": [2.58, 2.71], "shift_against_N_pm_per_MV_per_cm": 0.23, "shift_against_N_pm_per_percent_of_strain": 0.91}, "In": {"coordination": 4.0, "bond_A": 2.111, "bader_charge_e": 1.53, "born_charge_11_33_e": [2.62, 2.9], "shift_against_N_pm_per_MV_per_cm": 0.27, "shift_against_N_pm_per_percent_of_strain": 1.2}, "Sc": {"coordination": 4.0, "bond_A": 2.066, "bader_charge_e": 1.89, "born_charge_11_33_e": [2.99, 3.22], "shift_against_N_pm_per_MV_per_cm": 0.38, "shift_against_N_pm_per_percent_of_strain": 2.3}, "N": {"coordination": 3.8, "bond_A": 1.923, "bader_charge_e": -2.35, "born_charge_11_33_e": [-2.65, -2.8]}}, "largest_shear_stress_that_the_held_shape_leaves_GPa": 0.4, "effective_polar_frequency_11_33_per_cm": [631, 550], "ions'_part_of_the_permittivity_33": {"linear": 6.0, "between fields of ±1 MV/cm": 5.99}, "with_the_ions_clamped": {"e33_C_per_m2": -0.52, "C33_GPa": 411}, "ions'_part_of_e33_C_per_m2": {"linear": 2.36, "between strains of ±0.5%": 2.37}}}}, "changes": {"from": "AlN with Sc on 16.7% of the cation sites, stress-free", "the wurtzite phase's static permittivity along c": {"r²SCAN+rVV10": -0.02, "r²SCAN": -0.01, "PBEsol": -0.04, "LDA": -0.06, "HSE06": -0.05, "methods_agree_on_the_sign": "too close to tell"}, "the wurtzite phase's e33, in C/m²": {"r²SCAN+rVV10": -0.14, "r²SCAN": -0.13, "PBEsol": -0.16, "LDA": -0.17, "HSE06": -0.14, "methods_agree_on_the_sign": "yes"}, "the wurtzite phase's d33 with its plane clamped, in pm/V": {"r²SCAN+rVV10": -0.61, "r²SCAN": -0.56, "PBEsol": -0.78, "LDA": -0.81, "HSE06": -0.63, "methods_agree_on_the_sign": "yes"}, "the wurtzite phase's thickness coupling kt², in %": {"r²SCAN+rVV10": -1.7, "r²SCAN": -1.6, "PBEsol": -1.9, "LDA": -2.2, "HSE06": -1.7, "methods_agree_on_the_sign": "yes"}, "the wurtzite phase's C33, in GPa": {"r²SCAN+rVV10": 5, "r²SCAN": 4, "PBEsol": 6, "LDA": 7, "HSE06": 5, "methods_agree_on_the_sign": "yes"}}, "r²SCAN+rVV10_structure_of_the_wurtzite_phase": {"cell_A": [[9.58, 0.0, 0.0], [0.0, 11.062, 0.0], [0.0, 0.0, 10.088]], "fractional_positions": {"Al": "0.0021 0.0007 0.0006; 0.1653 0.2474 0.9993; 0.0008 0.1627 0.2502; 0.1652 0.4056 0.2500; 0.9963 0.9995 0.5004; 0.1610 0.2491 0.5005; 0.0002 0.1621 0.7500; 0.1665 0.4110 0.7528; 0.0065 0.4999 0.9988; 0.1645 0.7551 0.9964; 0.1629 0.9243 0.2481; 0.9990 0.4981 0.5072; 0.1608 0.7560 0.5074; 0.0004 0.6699 0.7510; 0.1633 0.9218 0.7535; 0.3303 0.0009 0.0020; 0.5001 0.2507 0.0030; 0.3325 0.1709 0.2478; 0.5022 0.4074 0.2509; 0.5042 0.2459 0.4975; 0.3317 0.1628 0.7516; 0.3309 0.4935 0.0088; 0.4974 0.7523 0.9979; 0.5022 0.9238 0.2513; 0.5065 0.7546 0.5046; 0.4982 0.9195 0.7500; 0.8340 0.2476 0.0028; 0.6666 0.1627 0.2535; 0.6714 0.9985 0.5023; 0.8340 0.2456 0.4993; 0.6666 0.1613 0.7469; 0.6621 0.5014 0.0039; 0.8380 0.7521 0.9936; 0.8347 0.9236 0.2525; 0.6708 0.5022 0.5013; 0.8327 0.7512 0.5093; 0.6693 0.6745 0.7524; 0.8388 0.9168 0.7483", "In": "0.0009 0.6704 0.2534; 0.8342 0.4142 0.7530", "Sc": "0.3317 0.0017 0.4921; 0.4999 0.4095 0.7477; 0.3320 0.6715 0.2405; 0.3309 0.4961 0.4860; 0.3320 0.6674 0.7470; 0.6679 0.0000 0.9935; 0.8346 0.4118 0.2438; 0.6660 0.6742 0.2454", "N": "0.9992 0.0027 0.1899; 0.1640 0.2442 0.1882; 0.9991 0.1633 0.4402; 0.1474 0.4082 0.4365; 0.0008 0.0008 0.6895; 0.1644 0.2462 0.6922; 0.9991 0.1664 0.9399; 0.1678 0.4122 0.9418; 0.0165 0.4925 0.1825; 0.1681 0.7702 0.1798; 0.9983 0.6653 0.4636; 0.1508 0.9132 0.4356; 0.0166 0.5067 0.6941; 0.1548 0.7616 0.6950; 0.0021 0.6652 0.9413; 0.1663 0.9210 0.9420; 0.3331 0.0052 0.1975; 0.5028 0.2442 0.1920; 0.3313 0.1828 0.4356; 0.5180 0.4086 0.4411; 0.3301 0.9991 0.6984; 0.4994 0.2307 0.6845; 0.3339 0.1672 0.9431; 0.4974 0.4166 0.9540; 0.3327 0.4824 0.2022; 0.4988 0.7688 0.1824; 0.3326 0.6830 0.4543; 0.5142 0.9143 0.4394; 0.3226 0.4906 0.6891; 0.5116 0.7594 0.6921; 0.3311 0.6617 0.9602; 0.4857 0.9131 0.9371; 0.6676 0.0019 0.1995; 0.8330 0.2328 0.1900; 0.6690 0.1628 0.4424; 0.8345 0.4151 0.4559; 0.6690 0.9965 0.6964; 0.8337 0.2323 0.6862; 0.6663 0.1805 0.9346; 0.8338 0.4177 0.9672; 0.6532 0.4970 0.1888; 0.8324 0.7692 0.1783; 0.6695 0.6683 0.4516; 0.8342 0.9150 0.4443; 0.6617 0.5165 0.6877; 0.8353 0.7520 0.6973; 0.6666 0.6684 0.9445; 0.8483 0.9133 0.9341"}}, "run_times": ["one phase's search with PET-MAD, and its r²SCAN+rVV10 relaxations in our DFT code, 2 runs (96 atoms): 112 to 180 s each on 8 vCPUs (AMD EPYC).", "r²SCAN+rVV10 relaxations and responses to fields and strains, for 1 phase, in our DFT code (96 atoms): 82 s on one H200.", "the phases relaxed again in r²SCAN, in our DFT code, with steps from PET-MAD (96 atoms): 44 s on 8 vCPUs (AMD EPYC).", "r²SCAN relaxations and responses to fields and strains, for 1 phase, in our DFT code (96 atoms): 41 s on one H200.", "the phases relaxed again in PBEsol, in our DFT code, with steps from PET-MAD (96 atoms): 32 s on 8 vCPUs (AMD EPYC).", "PBEsol relaxations and responses to fields and strains, for 1 phase, in our DFT code (96 atoms): 31 s on one H200.", "the phases relaxed again in LDA, in our DFT code, with steps from PET-MAD (96 atoms): 39 s on 8 vCPUs (AMD EPYC).", "LDA relaxations and responses to fields and strains, for 1 phase, in our DFT code (96 atoms): 27 s on one H200.", "HSE06 relaxations and responses to fields and strains, for 1 phase, in our DFT code (96 atoms): 113 s on one H200."]}